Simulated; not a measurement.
{"formula": "Ca3ZrSi2O9", "space_group": "P2_1/c", "property": "the electronic and static permittivities, Born charges and optical vibrations at Γ", "method": {"name": "the dielectric response, starting from the crystal as relaxed in r²SCAN+D4", "program": "our DFT code", "run_in": "r²SCAN+D4", "as_run": ["Our DFT code calculated the response to a field by perturbation theory in r²SCAN, and the vibrations at Γ from displacements in r²SCAN+D4, for the relaxed crystal."], "by_quantity": ["birefringence: r²SCAN, of the electrons alone, at long wavelengths; in size", "electronic permittivity: r²SCAN", "refractive index: r²SCAN, of the electrons alone, at long wavelengths"], "in_general": "Perturbation theory gives the electronic permittivity and, except in most magnets, the Born charges. Where it can't take the ground state's functional, another stands in. Harmonic vibrations give the ions' part. Against measurements, r²SCAN's electronic permittivity was typically 5% off (HSE06's 2%), at worst 31% high or 66% low, and the top frequency 3%. Across 120 crystals, r²SCAN's static permittivity was typically 4% off below 20, and 21% above. Our DFT code gives the electrons' response and force constants. A repeat uses VASP. Our own scripts take slopes where runs give only forces or Berry phases, impose symmetry and sum rules, find the modes, and apply Gonze and Lee's formulas."}, "notes": ["Our DFT code calculated the response to a field by perturbation theory in r²SCAN, and the vibrations at Γ from displacements in r²SCAN+D4, for the relaxed crystal."], "values": {"electronic_permittivity": "3.13 (in r²SCAN)", "static_permittivity": 11.5, "refractive_index": "1.768 (in r²SCAN)", "birefringence": "0.027 (in r²SCAN)", "lowest_optical_vibration_at_Γ_in_cm⁻¹": 83, "highest_vibration_at_Γ_without_the_longitudinal_shift_in_cm⁻¹": 1054, "highest_vibration_at_Γ_with_the_longitudinal_shift_in_cm⁻¹": 1095}, "structure": {"cell": {"a": 7.358, "b": 10.152, "c": 10.398, "beta": 91.07}, "sites": [["Ca", "4e", 0.1182, 0.172, 0.0884], ["Ca", "4e", 0.3647, 0.0791, 0.3873], ["Ca", "4e", 0.3734, 0.6953, 0.4], ["Zr", "4e", 0.1227, 0.565, 0.1147], ["Si", "4e", 0.1673, 0.6231, 0.6834], ["Si", "4e", 0.4013, 0.1348, 0.8092], ["O", "4e", 0.0856, 0.0053, 0.2534], ["O", "4e", 0.0953, 0.1111, 0.5113], ["O", "4e", 0.1059, 0.7366, 0.244], ["O", "4e", 0.1417, 0.6189, 0.5306], ["O", "4e", 0.3059, 0.5009, 0.2633], ["O", "4e", 0.343, 0.6087, 0.0152], ["O", "4e", 0.3554, 0.235, 0.2247], ["O", "4e", 0.379, 0.1675, 0.959], ["O", "4e", 0.3835, 0.6059, 0.7266]], "relaxed_in": "r²SCAN+D4", "starting_structure": "a measured one from the Crystallography Open Database"}, "notes_on_the_results": {"notes": ["Electronic permittivity ε∞, with the ions held: 3.08 along b, and from 3.13 to 3.17 in the plane of a and c, with a mean of 3.13. Well below the gap and above the vibrations, the mean gives a refractive index of 1.768, and the birefringence is 0.027.", "Born charges in e, as means over directions, with their range over an element's sites: Ca +2.36 to +2.48, Zr +4.77, Si +3.13, O −2.24 to −1.86.", "Static permittivity, with the ions free and the cell held: 12.1 along b, and from 9.89 to 12.4 in the plane of a and c, with a mean of 11.5. Of the 8.32 that the ions add to the mean, 0.78 comes from the vibration at 95 cm⁻¹ (kinetic energy 35% O, 32% Ca and 26% Zr). The lowest vibration that adds 0.1 or more is at 83 cm⁻¹ (43% O, 34% Ca and 20% Zr), and adds 0.12. The polar vibrations' mean frequency, weighted by what each adds and taken over inverse squares, is 168 cm⁻¹.", "Optical vibrations at Γ, without the longitudinal shift, run from 83 to 1054 cm⁻¹, and number 177. The lowest one's kinetic energy is 43% O, 34% Ca and 20% Zr, and the highest one's 60% O and 40% Si. With the field that a long polar wave brings, the highest frequency in any direction is 1095 cm⁻¹."]}, "run_times": {"this_calculation": ["Our DFT code, r²SCAN+D4 finite-difference Γ-point phonons with their ground state (60 atoms, 12 k-points): 11 min on 16 vCPUs (AMD EPYC).", "Our DFT code, r²SCAN DFPT permittivity and Born charges with their ground state (60 atoms, 12 k-points, further k-points of its own for the field's response): 55 s on 16 vCPUs (AMD EPYC).", "Together these used 3.2 vCPU-hours."]}}